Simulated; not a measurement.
{"formula": "NaLaZnTe3", "space_group": "Cmcm", "property": "relaxed structure and formation energy", "method": {"name": "r²SCAN+rVV10", "program": "dft"}, "notes": ["A learned potential took the relaxation's first steps, and DFT finished it. No distortion of lower symmetry was looked for, except any that an order of spins or orbitals brings, so the crystal may be unstable against one.", "The values with spin–orbit coupling rest on a further run, with no atom moved. All the others leave it out.", "The hull is built from a list of measured and predicted phases of these elements, in the same method. Most of those were relaxed by a learned potential and then loosely by DFT, which in a few left the potential's cell as it was.", "A label such as Te1 counts that element's sites, in the structure's order.", "The formation energy is relative to bcc Na, double hcp La, hcp Zn and trigonal Te.", "Our list of phases has no other structure of this formula, so none was compared.", "The gap in r²SCAN+rVV10 is typically 20 to 30% too narrow, by our tests.", "With spin–orbit coupling a gap in r²SCAN+rVV10 is usually too narrow, so it needn't be nearer the real one than the gap without."], "values": {"formation_energy_eV_per_atom": -1.216, "energy_above_hull_meV_per_atom": 58, "cohesive_energy_eV_per_atom": 3.64, "band_gap_eV": 1.78, "gap_is_direct": false, "least_direct_gap_eV": 1.82, "density_g_per_cm3": 5.25, "volume_Å3_per_atom": 32.18, "magnetic_order": "none", "formation_energy_with_spin_orbit_eV_per_atom": -1.21, "band_gap_with_spin_orbit_eV": 1.63, "least_direct_gap_with_spin_orbit_eV": 1.67, "dimensions_of_bonding": 3, "is_polar": false, "nearest_neighbours_Å": {"Zn–Te": 2.64, "La–Te": 3.19, "Na–Te": 3.32}, "neighbours": {"Na": "6 Te (4 at 3.32 and 2 at 3.40 Å) [NaTe₆ trigonal prism]", "La": "6 Te (4 at 3.19 and 2 at 3.25 Å) [LaTe₆ octahedron]", "Zn": "4 Te (2 at 2.64 and 2 at 2.76 Å) [ZnTe₄ tetrahedron, angles 103 to 112°]", "Te1": "2 Zn at 2.76 Å (107° apart), 2 La at 3.25 Å and 2 Na at 3.40 Å", "Te2": "1 Zn at 2.64 Å, 2 La at 3.19 Å and 2 Na at 3.32 Å"}, "shortest_distances_of_other_pairs_Å": {"Na–Zn": 3.71, "La–Zn": 3.78}, "lowest_mixture_of_other_formulas": [{"formula": "NaLaTe2", "space_group": "R-3m", "share_of_atoms": 0.667, "formation_energy_eV_per_atom": -1.645, "structure_is_by_analogy": true}, {"formula": "ZnTe", "space_group": "F-43m", "share_of_atoms": 0.333, "formation_energy_eV_per_atom": -0.534, "structure_is_from": "the Materials Project"}], "energy_above_that_mixture_meV_per_atom": 58}, "structure": {"cell": {"a": 4.42, "b": 14.428, "c": 12.11}, "sites": [["Na", "4c", 0, 0.2383, 0.25], ["La", "4a", 0, 0, 0], ["Zn", "4c", 0, 0.5315, 0.25], ["Te", "4c", 0, 0.9173, 0.25], ["Te", "8f", 0, 0.355, 0.5789]], "relaxed_in": "r²SCAN+rVV10", "before_relaxation": {"source": "a calculated one from the Open Quantum Materials Database", "space_group": "Cmcm", "cell": {"a": 4.436, "b": 14.585, "c": 12.113}, "sites": [["Na", "4c", 0, 0.2389, 0.25], ["La", "4a", 0, 0, 0], ["Zn", "4c", 0, 0.5326, 0.25], ["Te", "4c", 0, 0.9173, 0.25], ["Te", "8f", 0, 0.355, 0.5762]]}}, "notes_on_the_results": {"notes": ["Through its 6 Te, Na shares faces with 2 Na, edges with 2 La and 3 Zn, and corners with 8 La and 2 Zn. Through its 6 Te, La shares edges with 2 Na, 2 La and 4 Zn, and corners with 8 Na and 2 La (La–Te–La 137°). Through its 4 Te, Zn shares edges with 3 Na and 4 La, and corners with 2 Na and 2 Zn (Zn–Te–Zn 107°).", "No moments survive from a start with parallel spins.", "The band gap is indirect, from Γ to the zone-boundary point k = (0, 1, 0). The least direct gap lies at Γ. Here k is in the reciprocal axes of the conventional cell."], "on_the_method": {"known_error": "On compounds with a large volume per atom in our tests, it missed measured formation enthalpies by 0.06 eV per atom and volumes by 1.7% on average. Its competing phases and elements may have used any of our builds. Put on one zero, their energies agreed within 0.13 meV per atom in nine of ten, but about one magnetic run in fifty ended in another state."}}, "run_times": {"relaxation_and_ground_state": ["The learned potential PET-MAD, first guess at the structure, which DFT may not use (12 atoms): 17 s on 4 vCPUs (AMD EPYC).", "r²SCAN+rVV10 single point, 3 runs (12 atoms): from 16 s (24 k-points) to 35 s (120 k-points) on 4 vCPUs (Intel Xeon), summing to 78 s.", "r²SCAN+rVV10 relaxation (12 atoms, 24 k-points, 7 steps): 41 s on 4 vCPUs (Intel Xeon).", "r²SCAN+rVV10 single point with band energies (12 atoms, 24 k-points, bands at 56 k-points): 5 s on 16 vCPUs (AMD EPYC).", "r²SCAN+rVV10 single point with band energies (12 atoms, 24 k-points, bands at 8 k-points): 21 s on 4 vCPUs (Intel Xeon).", "r²SCAN+rVV10+SOC single point with band energies, 2 runs (12 atoms, 24 k-points): 8 s (bands at 9 k-points) and 17 s (with a search for the band edges over many further k-points) on 16 vCPUs.", "Together these used 18 vCPU-minutes."]}}